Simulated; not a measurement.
{"material": "amorphous Si₄₆Sn₁₅Te₃₉", "family": "selector and phase-change alloys", "design": {"base": "Si", "second": "Te", "second_percent": 39, "third": "Sn", "third_percent": 15, "fourth": null, "fourth_percent": 0}, "nominal_atomic_percent": {"Si": 46.0, "Sn": 15.0, "Te": 39.0}, "method": "One cell of this glass, which learned potentials quenched from the melt and DFT then relaxed. One cell's values scatter about the glass's. The melts were cooled under a load, which was chosen to bring six trial glasses near their measured densities. So fast a quench leaves more disorder than a real glass has, and the composition may really crystallise or unmix. VASP then calculated the cells in r²SCAN+rVV10 at one k-point, without spin. A cell counts as relaxed if no force is over 0.15 eV/Å. A learned potential proposes how the ions follow a strain or a field, and directions in which it slides are pinned. That can leave one cell's modulus a fifth too high. The moduli are Voigt's averages, an upper bound. Neighbours are counted within 0.4 Å of the sum of their covalent radii but not across four-membered rings, and their means are over the atoms. The mean bond length averages each kind of bond's median. The formation energy is from the elements' crystals and molecules, whose runs had their own cutoff and k-meshes, with no correction. The electrons' responses are plain r²SCAN's. The spectrum is of independent electrons on a finer mesh, with the empty bands raised by HSE06's shift. Tauc's line is fitted where α is 100,000 to 400,000 per cm. The index is at 1550 nm, from that spectrum alone. The index leaves out the defects' absorption, below the Tauc gap or under 0.25 eV in r²SCAN. A nearly gapless cell's index can be a fifth from the others'.", "check_against_measurements": {"summary": "Against measurements on chalcogenide films and glasses, this method's mean error, and its root-mean-square error in a change, were: density 3% low and 4% (32 cases, and 1 with no value); Young's modulus 14% low and 20% (32 cases); index 7% high and 11% (18 cases); dielectric constant κ 4% high and 24% (8 cases, and 2 with no value); Tauc gap 22% low and 29% (27 cases). Over amorphous materials of all sorts, they were 1% high and 2% for 50 bond lengths, and 1% high and 13% for 53 coordination numbers. Between like materials the Tauc gap did no better than predicting no change. There were too few cases to judge dielectric constant κ. No formation energy or thermal conductivity was compared.", "properties": {"density": {"bar": "met", "least_change_taken_as_resolved": "10%"}, "Young's modulus": {"bar": "missed, with an error in a change of 20%, against a bar of 13% and 44% for predicting no change", "least_change_taken_as_resolved": "22%"}, "refractive index": {"bar": "missed, with an error in a change of 11%, against a bar of 3.5% and 22% for predicting no change", "least_change_taken_as_resolved": "13%"}, "mean bond length": {"bar": "missed, with an error in a change of 2.7% among films, against a bar of 2% and 22% for predicting no change", "least_change_taken_as_resolved": "4%"}, "mean coordination number": {"bar": "missed, with an error in a change of 13% (15% among films), against a bar of 10% and 69% for predicting no change", "least_change_taken_as_resolved": "17%"}}, "failed": {"Tauc gap, between like materials": "an error in a change of 29%, against a bar of 9% and 24% for predicting no change"}}, "atoms_in_the_cell": {"Si": 46, "Sn": 15, "Te": 39}, "density_g_per_cm3": 4.604, "youngs_modulus_gpa": 42.297, "mean_coordination": 3.12, "mean_bond_length_angstrom": 2.582, "formation_energy_ev_per_atom": 0.024, "static_dielectric_constant": 20.37, "refractive_index": 4.064, "tauc_gap_ev": 0.864, "bulk_modulus_gpa": 30.007, "shear_modulus_gpa": 16.717, "electronic_dielectric_constant": 14.541, "hse06_gap_between_levels_at_gamma_ev": 0.603, "failures": [], "structure_from_the_learned_potential": {"cubic_cell_side_angstrom": 14.251, "positions_angstrom": {"Si": [[10.51, 1.112, 6.649], [4.75, 8.856, 11.565], [2.264, 10.249, 8.722], [2.988, 4.893, 10.683], [14.232, 10.404, 9.321], [0.343, 10.373, 11.688], [1.911, 3.212, 11.901], [3.693, 10.271, 13.14], [1.119, 13.755, 12.282], [3.166, 12.131, 9.781], [4.399, 5.234, 1.767], [3.311, 0.212, 9.235], [1.725, 6.907, 10.68], [2.916, 8.742, 0.529], [0.304, 4.545, 4.125], [11.834, 13.033, 9.932], [12.802, 11.26, 12.983], [2.372, 4.153, 1.335], [7.022, 6.35, 3.38], [6.59, 9.993, 10.784], [6.526, 8.25, 2.134], [8.619, 9.14, 1.397], [12.973, 13.379, 12.045], [4.814, 7.355, 0.784], [9.187, 5.993, 0.429], [0.767, 7.719, 0.34], [12.783, 8.504, 9.162], [4.985, 5.019, 11.918], [5.679, 7.081, 12.861], [14.148, 0.207, 7.567], [5.068, 3.136, 13.313], [7.502, 10.999, 12.685], [1.674, 1.179, 10.713], [11.014, 9.927, 12.278], [12.779, 1.212, 5.889], [8.09, 7.186, 12.979], [2.253, 11.713, 11.921], [6.035, 3.654, 1.11], [13.325, 12.354, 8.288], [0.526, 5.366, 0.53], [2.897, 2.633, 13.914], [8.631, 6.326, 10.888], [7.924, 4.773, 1.907], [0.406, 8.106, 12.296], [8.949, 9.346, 13.361], [3.309, 8.362, 9.761]], "Sn": [[10.201, 9.737, 5.282], [10.697, 5.121, 4.915], [7.948, 1.229, 14.007], [9.671, 2.768, 11.636], [10.553, 13.513, 1.207], [6.843, 13.298, 6.57], [2.161, 12.569, 4.818], [13.979, 1.901, 1.424], [6.807, 5.473, 7.812], [14.031, 8.924, 2.632], [6.265, 10.36, 3.925], [7.417, 2.182, 4.672], [5.981, 1.006, 9.106], [14.052, 8.781, 6.007], [2.733, 4.537, 8.007]], "Te": [[1.989, 2.766, 3.451], [9.374, 3.354, 6.878], [9.532, 3.111, 2.878], [4.252, 7.062, 7.751], [12.406, 11.687, 6.038], [2.313, 0.597, 6.879], [13.431, 3.698, 6.22], [5.121, 3.085, 7.204], [8.324, 6.953, 5.414], [13.786, 1.805, 9.503], [10.517, 10.817, 9.946], [12.943, 0.188, 3.573], [5.686, 0.96, 12.207], [9.087, 12.99, 12.738], [4.859, 5.43, 4.241], [11.92, 0.997, 13.356], [0.141, 6.547, 8.699], [12.165, 7.675, 11.625], [5.624, 11.419, 0.107], [7.06, 4.32, 10.613], [7.607, 10.474, 6.544], [8.732, 11.305, 2.668], [12.898, 4.79, 2.207], [10.842, 4.459, 13.724], [1.45, 6.717, 4.377], [12.888, 11.607, 1.21], [11.215, 7.736, 7.331], [7.986, 8.292, 9.382], [10.009, 0.364, 9.057], [5.694, 11.922, 9.458], [10.505, 5.038, 9.885], [5.042, 12.972, 4.208], [5.872, 1.319, 2.065], [13.964, 4.314, 12.574], [9.204, 14.017, 4.909], [2.434, 10.184, 2.555], [2.186, 0.236, 0.278], [10.519, 7.562, 1.966], [2.692, 10.061, 6.231]]}}, "structure_relaxed_by_dft": {"cubic_cell_side_angstrom": 14.266, "positions_angstrom": {"Si": [[10.511, 1.068, 6.663], [4.765, 8.852, 11.567], [2.241, 10.3, 8.771], [3.022, 4.937, 10.733], [14.195, 10.256, 9.181], [0.286, 10.376, 11.593], [1.957, 3.223, 11.91], [3.706, 10.275, 13.146], [1.08, 13.767, 12.283], [3.197, 12.132, 9.85], [4.461, 5.282, 1.753], [3.298, 0.187, 9.268], [1.708, 6.918, 10.706], [2.989, 8.764, 0.574], [0.358, 4.603, 4.145], [11.836, 12.902, 9.913], [12.817, 11.262, 12.985], [2.449, 4.18, 1.317], [7.077, 6.444, 3.347], [6.59, 9.993, 10.736], [6.505, 8.465, 2.296], [8.587, 9.245, 1.426], [12.948, 13.378, 12.009], [4.925, 7.437, 0.855], [9.226, 6.047, 0.373], [0.875, 7.772, 0.311], [12.707, 8.357, 9.26], [5.007, 5.061, 11.976], [5.717, 7.128, 12.922], [14.149, 0.134, 7.578], [5.143, 3.143, 13.334], [7.534, 11.057, 12.612], [1.661, 1.192, 10.721], [11.066, 9.826, 12.372], [12.786, 1.168, 5.885], [8.112, 7.264, 12.974], [2.217, 11.706, 11.954], [6.101, 3.678, 1.124], [13.328, 12.275, 8.248], [0.633, 5.443, 0.517], [2.951, 2.629, 13.917], [8.588, 6.42, 10.866], [7.984, 4.852, 1.888], [0.445, 8.141, 12.317], [8.946, 9.414, 13.401], [3.296, 8.37, 9.766]], "Sn": [[10.093, 9.783, 5.035], [10.745, 5.146, 5.009], [8.049, 1.259, 13.998], [9.735, 2.83, 11.571], [10.646, 13.354, 1.344], [6.753, 13.276, 6.319], [2.332, 12.646, 4.667], [13.842, 2.052, 1.318], [6.752, 5.518, 7.801], [14.057, 8.759, 2.723], [5.426, 9.594, 4.688], [7.433, 2.423, 4.688], [5.997, 0.868, 8.97], [13.754, 9.112, 6.059], [2.68, 4.505, 8.042]], "Te": [[1.985, 2.781, 3.386], [9.47, 3.338, 7.013], [9.608, 3.217, 2.891], [4.181, 7.095, 7.719], [12.266, 11.838, 5.997], [2.314, 0.555, 6.91], [13.448, 3.669, 6.2], [5.137, 3.067, 7.22], [8.379, 6.99, 5.41], [13.807, 1.804, 9.469], [10.491, 10.708, 10.012], [13.026, 0.238, 3.555], [5.785, 0.989, 12.185], [9.135, 13.034, 12.76], [4.93, 5.432, 4.235], [11.858, 1.023, 13.237], [0.1, 6.362, 8.832], [12.216, 7.539, 12.093], [5.661, 11.461, 0.02], [7.054, 4.385, 10.596], [7.758, 10.586, 6.556], [8.82, 11.417, 2.646], [12.995, 4.967, 2.219], [10.799, 4.315, 13.829], [1.428, 6.773, 4.546], [13.093, 11.642, 1.183], [11.338, 7.798, 7.137], [7.958, 8.319, 9.281], [10.016, 0.261, 9.082], [5.656, 11.763, 9.221], [10.505, 5.214, 9.853], [5.226, 12.505, 3.972], [5.962, 1.355, 2.134], [14.009, 4.205, 12.702], [9.104, 14.192, 4.817], [2.476, 10.085, 2.693], [2.046, 0.295, 0.281], [10.553, 7.657, 1.891], [2.555, 10.185, 6.28]]}}, "run_times": ["melt and quench on a learned NEP in LAMMPS, and an anneal on PET-MAD-S 1.6, 6 runs (100 atoms): 1,338 to 1,369 s each on 4 vCPUs (AMD EPYC).", "r²SCAN+rVV10 relaxation in VASP, 6 runs (100 atoms): 386 to 1,344 s each on 16 vCPUs (AMD EPYC).", "r²SCAN response to a field in VASP, 3 runs (100 atoms): 1,487 to 4,125 s each on 16 vCPUs (AMD EPYC, Intel Xeon).", "r²SCAN+rVV10 force constants in VASP, 2 runs (100 atoms): 463 to 507 s each on 16 vCPUs (AMD EPYC, Intel Xeon).", "r²SCAN+rVV10 elastic constants in VASP, 6 runs (100 atoms): 567 to 1,204 s each on 16 vCPUs (AMD EPYC, Intel Xeon).", "HSE06 levels in VASP, 4 runs (100 atoms): 123 to 205 s each on 16 vCPUs (AMD EPYC, Intel Xeon).", "r²SCAN optical spectrum in VASP, 4 runs (100 atoms): 547 to 839 s each on 16 vCPUs (AMD EPYC).", "r²SCAN response to a field in VASP, with no result: 84 s on 16 vCPUs (AMD EPYC)."]}